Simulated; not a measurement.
{"material": "amorphous SiO₂/largely crystalline HfO₂ with an oxide layer of 75% Nb and 25% Sr", "family": "dipole layers between amorphous silica and largely crystalline hafnia", "design": {"dopant": "Sr", "codopant": "Nb", "share": 75}, "added_cations_1e14_per_cm2": {"Nb": 5.44, "Sr": 1.81}, "method": "Learned potentials made this structure. NEP89 quenched the two films, and PET-MAD relaxed them, and then, with every mass set to 25 u, melted the middle of the stack at 5000 K, held it at 3200 K for 4.5 ps, cooled it to 1400 K in 9 ps and then to 100 K, and relaxed it. r²SCAN at 500 eV (PAW, Γ point, dipole correction) then relaxed it for up to 12 steps, towards 0.12 eV/Å. Atoms tagged 0 stayed where the potentials put them, and those tagged 2 moved as one body. The undoped stacks' and crystalline oxides' values were calculated beforehand in the DFT code, with the same PAW files. A threshold shift is the vacuum step of a blank, which is the same stack with a layer of HfO₂, less this stack's.", "check_against_measurements": "This method missed its check: for six elements, differences between mean shifts were 0.32 V off, where 0.25 was allowed and predicting no change gives 0.44. That supports a large change's direction, and not its size. The other quantities are unchecked. No measured shift was compared for Nb. Measured with Sr alone, in other stacks: the most negative of five caps of unknown dose (Kirsch et al., Applied Physics Letters, 2008), whose shifts were 0.25 to 0.6 V in size (Sivasubramani et al., VLSI Symposium 2007).", "limits": "There is no silicon channel, gate metal or fixed charge, and the layer was put at the interface by hand. The potentials have no explicit long-range electrostatics. PET-MAD's energies favour large dipoles more than r²SCAN's do, so it probably exaggerates differences between layers. The slab's free faces can set its gap. The melt's height is fixed by an assumed volume for each oxide, which the added thickness mostly repeats.", "note": "This is one small glass. Its step scatters from glass to glass by 0.6 to 1.2 V, depending on the layer, so only the mean of many is a prediction. A state's shares are as the DFT code divides it among the atoms, and another division would give other shares.", "zero_of_the_shifts": "The blank only adds HfO₂ to HfO₂, which should shift nothing, yet its vacuum step lies 0.26 ± 0.05 V from that of the stack with no layer, for an unknown cause. So the zero of these shifts is unsure by about that much, and those from the blank were mostly more negative than the measured ones.", "threshold_shift_of_all_cells_V": {"mean": -0.516, "standard_error": 0.071, "cells": 128, "mean_from_the_stack_with_no_layer": -0.252}, "r2SCAN": {"vacuum_step_hafnia_less_silica_eV": -1.226, "slab_gap_eV": 3.581, "highest_filled_state_shares": {"Si": 0.0, "O": 0.96, "Hf": 0.04, "Nb": 0.0, "Sr": 0.0}, "lowest_empty_state_shares": {"Si": 0.0, "O": 0.33, "Hf": 0.06, "Nb": 0.6, "Sr": 0.0}, "threshold_shift_V": -0.379, "largest_force_left_eV_per_angstrom": 0.336, "dopants": {"Nb": {"effective_coordination_number": 4.42, "oxygen_bond_angstrom": 1.911, "share_of_its_oxygens_on_Si": 0.31, "share_of_its_oxygens_on_Hf": 0.46}, "Sr": {"effective_coordination_number": 5.33, "oxygen_bond_angstrom": 2.54, "share_of_its_oxygens_on_Si": 0.44, "share_of_its_oxygens_on_Hf": 0.0}}, "Si_O_Si_bridges": 43, "oxygens_on_one_Si": 10, "O_O_bonds": 0}, "structure_from_the_learned_potentials": {"cell_angstrom": [10.5, 10.5, 30.0], "elements": "Si Si O O Si O O Si O Si Si Si O O O O Si Si O O O O Si O O O O O Si O Si O O O O O Si O Si O Si O O O O O O O O O Si O Si Si Si Si O Si O O O O O Si Si O O O O O O Si O Hf O Hf O O O O O O O O O Hf O Hf Hf O O O O O O Hf Hf O Hf Hf O O O O O O Hf Hf O Hf Hf Hf O O Hf O Hf O O Hf O Hf O O Hf Hf O Hf O O O O O O Hf O O O O Hf O Hf O O O O O Nb O O O O O Sr O Nb Nb Nb O Nb O O Sr O O Nb O O O", "tags": "0110000100011010001011010101101001010110101110000001011100011110110101012221211111212112122112121111211222211121222122222222121122211122112211111111111111111111111111111", "positions_angstrom": [[4.136, 7.156, 6.561], [6.136, 6.921, 11.749], [7.571, 3.007, 11.417], [8.192, 3.64, 8.88], [0.783, 10.255, 6.213], [3.46, 0.611, 9.246], [5.888, 6.121, 8.78], [2.197, 7.736, 13.918], [10.328, 5.417, 8.158], [1.398, 2.364, 6.707], [1.23, 7.497, 6.132], [8.8, 4.514, 15.245], [9.477, 9.439, 11.77], [1.045, 3.868, 6.283], [2.563, 2.764, 10.311], [9.166, 0.664, 9.078], [3.33, 0.616, 7.638], [4.938, 7.411, 9.177], [5.031, 1.993, 19.118], [4.761, 0.127, 7.099], [6.73, 1.968, 15.658], [9.206, 9.492, 14.836], [5.347, 4.935, 7.758], [3.076, 0.902, 12.078], [4.253, 4.158, 8.667], [5.121, 4.011, 17.123], [7.31, 9.97, 7.314], [3.317, 5.046, 11.096], [9.04, 7.97, 11.222], [4.71, 5.647, 6.442], [8.711, 3.536, 10.401], [0.608, 2.029, 8.088], [0.932, 1.259, 5.578], [1.103, 0.589, 10.292], [3.703, 7.352, 8.12], [4.016, 2.382, 14.896], [5.804, 9.42, 7.383], [5.067, 3.151, 10.94], [9.865, 5.378, 12.384], [8.168, 1.87, 6.933], [0.01, 1.452, 9.487], [9.794, 10.191, 6.81], [6.418, 5.352, 11.502], [5.89, 7.134, 13.326], [2.409, 7.132, 12.429], [0.265, 6.257, 5.689], [1.03, 7.616, 7.762], [5.348, 8.243, 6.315], [2.071, 10.156, 7.232], [5.714, 8.797, 8.886], [7.937, 3.423, 7.306], [10.036, 2.62, 10.494], [8.584, 0.428, 7.557], [2.639, 1.112, 10.568], [3.809, 3.789, 10.175], [2.024, 5.945, 11.432], [6.418, 3.913, 7.129], [10.377, 4.962, 6.596], [2.784, 7.264, 5.705], [4.857, 7.364, 10.801], [1.359, 6.427, 10.064], [9.191, 4.969, 10.975], [5.819, 3.649, 13.404], [0.256, 6.779, 8.927], [6.226, 3.795, 11.875], [7.441, 7.761, 11.253], [2.973, 2.084, 7.008], [9.606, 7.625, 9.715], [0.846, 8.879, 5.362], [0.971, 4.972, 12.275], [8.918, 4.305, 6.351], [0.49, 6.598, 16.167], [3.582, 0.263, 24.574], [10.202, 7.261, 23.11], [6.068, 2.011, 22.81], [8.701, 5.517, 20.469], [6.065, 5.51, 22.817], [1.756, 6.513, 17.205], [2.554, 4.654, 18.633], [2.039, 1.935, 19.004], [9.896, 5.429, 16.036], [9.898, 9.223, 18.969], [0.816, 9.009, 22.818], [4.8, 6.939, 16.777], [0.814, 5.512, 22.823], [6.089, 7.198, 19.39], [4.322, 0.247, 17.197], [2.289, 2.012, 24.202], [8.497, 9.06, 20.472], [8.83, 3.76, 24.579], [8.791, 2.017, 22.614], [7.398, 7.277, 20.9], [9.916, 0.28, 20.998], [3.544, 2.018, 22.618], [7.444, 0.306, 20.201], [10.201, 3.761, 23.107], [3.439, 1.945, 20.519], [4.894, 8.92, 19.072], [0.788, 0.325, 19.436], [8.528, 2.002, 20.471], [6.066, 9.01, 22.815], [7.302, 5.538, 18.964], [9.941, 3.79, 20.979], [3.542, 9.009, 22.621], [3.58, 3.761, 24.576], [8.788, 5.51, 22.622], [2.288, 5.51, 24.207], [3.354, 9.003, 20.49], [2.186, 7.077, 20.303], [0.637, 7.473, 19.025], [2.287, 9.01, 24.205], [8.591, 9.045, 16.959], [8.83, 0.264, 24.569], [8.829, 7.261, 24.58], [7.537, 9.009, 24.203], [9.951, 7.349, 20.815], [10.205, 0.261, 23.102], [6.389, 3.76, 24.628], [3.539, 5.51, 22.62], [7.538, 2.012, 24.199], [3.579, 7.26, 24.575], [4.954, 0.262, 23.104], [6.391, 0.263, 24.628], [1.139, 3.759, 24.634], [6.015, 3.875, 19.186], [7.536, 5.51, 24.205], [7.228, 4.691, 15.429], [3.336, 5.414, 20.519], [1.142, 0.262, 24.628], [1.139, 7.263, 24.638], [6.388, 7.262, 24.631], [7.419, 3.711, 20.696], [4.606, 0.209, 20.888], [7.581, 2.583, 18.427], [4.951, 3.761, 23.103], [8.791, 9.007, 22.62], [4.713, 3.764, 20.896], [10.035, 2.059, 19.073], [0.817, 2.013, 22.815], [4.951, 7.259, 23.104], [1.932, 9.158, 18.943], [0.853, 3.674, 19.415], [4.652, 7.256, 20.995], [2.137, 0.244, 20.904], [2.135, 3.735, 20.938], [1.502, 9.221, 13.75], [9.206, 3.028, 15.842], [10.267, 10.01, 13.468], [10.217, 7.782, 16.978], [7.078, 0.084, 17.357], [9.738, 6.991, 12.358], [7.567, 8.404, 18.653], [0.23, 1.231, 13.598], [3.665, 0.036, 14.493], [3.567, 8.015, 14.66], [5.504, 0.198, 18.467], [5.536, 3.33, 15.303], [8.259, 1.759, 16.88], [1.068, 6.852, 14.682], [5.683, 7.804, 15.128], [5.719, 9.542, 14.908], [9.533, 0.437, 16.95], [2.107, 2.912, 13.294], [9.261, 4.625, 13.658], [4.781, 5.606, 19.072], [3.616, 5.477, 17.085], [10.31, 5.485, 19.08], [7.352, 7.77, 15.978], [3.29, 4.899, 15.441]]}, "structure_after_r2SCAN": {"cell_angstrom": [10.5, 10.5, 30.0], "elements": "Si Si O O Si O O Si O Si Si Si O O O O Si Si O O O O Si O O O O O Si O Si O O O O O Si O Si O Si O O O O O O O O O Si O Si Si Si Si O Si O O O O O Si Si O O O O O O Si O Hf O Hf O O O O O O O O O Hf O Hf Hf O O O O O O Hf Hf O Hf Hf O O O O O O Hf Hf O Hf Hf Hf O O Hf O Hf O O Hf O Hf O O Hf Hf O Hf O O O O O O Hf O O O O Hf O Hf O O O O O Nb O O O O O Sr O Nb Nb Nb O Nb O O Sr O O Nb O O O", "tags": "0110000100011010001011010101101001010110101110000001011100011110110101012221211111212112122112121111211222211121222122222222121122211122112211111111111111111111111111111", "positions_angstrom": [[4.136, 7.156, 6.561], [6.139, 6.801, 11.649], [7.609, 2.94, 11.359], [8.192, 3.64, 8.88], [0.783, 10.255, 6.213], [3.46, 0.611, 9.246], [5.888, 6.121, 8.78], [2.178, 7.778, 13.778], [10.328, 5.417, 8.158], [1.398, 2.364, 6.707], [1.23, 7.497, 6.132], [8.923, 4.302, 15.117], [9.439, 9.422, 11.706], [1.045, 3.868, 6.283], [2.542, 2.762, 10.261], [9.166, 0.664, 9.078], [3.33, 0.616, 7.638], [4.938, 7.411, 9.177], [4.77, 1.748, 18.754], [4.761, 0.127, 7.099], [6.961, 1.835, 15.416], [9.08, 9.512, 14.711], [5.347, 4.935, 7.758], [3.061, 0.921, 12.049], [4.253, 4.158, 8.667], [4.988, 3.89, 16.792], [7.31, 9.97, 7.314], [3.352, 5.023, 11.086], [9.016, 7.94, 11.201], [4.71, 5.647, 6.442], [8.748, 3.518, 10.376], [0.608, 2.029, 8.088], [0.932, 1.259, 5.578], [1.102, 0.558, 10.267], [3.703, 7.352, 8.12], [4.192, 2.297, 14.65], [5.804, 9.42, 7.383], [5.057, 3.061, 10.906], [9.894, 5.352, 12.318], [8.168, 1.87, 6.933], [0.017, 1.436, 9.477], [9.794, 10.191, 6.81], [6.44, 5.269, 11.251], [5.845, 6.816, 13.23], [2.421, 7.19, 12.292], [0.265, 6.257, 5.689], [1.03, 7.616, 7.762], [5.348, 8.243, 6.315], [2.071, 10.156, 7.232], [5.714, 8.797, 8.886], [7.937, 3.423, 7.306], [10.078, 2.62, 10.474], [8.584, 0.428, 7.557], [2.622, 1.121, 10.547], [3.81, 3.756, 10.163], [2.057, 5.934, 11.38], [6.418, 3.913, 7.129], [10.377, 4.962, 6.596], [2.784, 7.264, 5.705], [4.844, 7.346, 10.791], [1.381, 6.393, 10.017], [9.222, 4.966, 10.906], [5.934, 3.749, 13.299], [0.256, 6.779, 8.927], [6.26, 3.745, 11.752], [7.42, 7.714, 11.244], [2.973, 2.084, 7.008], [9.598, 7.61, 9.702], [0.846, 8.879, 5.362], [1.004, 4.985, 12.234], [8.918, 4.305, 6.351], [0.487, 6.506, 15.929], [3.289, 0.097, 24.179], [9.909, 7.095, 22.716], [5.775, 1.846, 22.416], [8.386, 5.366, 20.087], [5.773, 5.344, 22.423], [1.707, 6.499, 17.003], [2.293, 4.454, 18.234], [1.684, 1.781, 18.59], [10.089, 5.186, 15.828], [9.51, 8.936, 18.644], [0.524, 8.843, 22.424], [4.726, 6.747, 16.598], [0.521, 5.346, 22.429], [5.738, 7.044, 18.948], [4.603, 0.045, 16.747], [1.996, 1.846, 23.808], [8.142, 8.896, 20.133], [8.538, 3.594, 24.184], [8.498, 1.85, 22.22], [7.114, 7.116, 20.451], [9.64, 0.167, 20.546], [3.251, 1.852, 22.224], [7.128, 0.187, 19.897], [9.909, 3.595, 22.713], [3.142, 1.744, 20.112], [4.53, 8.807, 18.708], [0.435, 0.149, 18.922], [8.222, 1.907, 20.124], [5.774, 8.844, 22.42], [7.003, 5.385, 18.592], [9.655, 3.591, 20.576], [3.25, 8.843, 22.227], [3.287, 3.595, 24.182], [8.496, 5.344, 22.228], [1.995, 5.344, 23.812], [3.036, 8.861, 20.108], [1.915, 6.918, 19.987], [0.36, 7.289, 18.739], [1.995, 8.844, 23.811], [8.467, 8.908, 16.682], [8.538, 0.098, 24.174], [8.536, 7.095, 24.186], [7.244, 8.843, 23.808], [9.656, 7.171, 20.496], [9.912, 0.095, 22.707], [6.096, 3.594, 24.234], [3.246, 5.344, 22.226], [7.246, 1.846, 23.804], [3.286, 7.094, 24.181], [4.662, 0.096, 22.71], [6.099, 0.097, 24.234], [0.846, 3.593, 24.24], [5.743, 3.676, 18.839], [7.244, 5.344, 23.811], [7.379, 4.513, 15.414], [3.047, 5.235, 20.163], [0.849, 0.096, 24.234], [0.846, 7.097, 24.244], [6.096, 7.096, 24.236], [7.116, 3.598, 20.391], [4.34, 0.04, 20.555], [7.285, 2.418, 18.143], [4.658, 3.595, 22.708], [8.498, 8.841, 22.226], [4.411, 3.57, 20.513], [9.642, 2.002, 18.592], [0.524, 1.847, 22.42], [4.659, 7.093, 22.71], [1.578, 8.984, 18.566], [0.58, 3.531, 19.01], [4.385, 7.091, 20.591], [1.862, 0.094, 20.419], [1.834, 3.569, 20.542], [1.484, 9.262, 13.653], [9.381, 2.826, 15.682], [10.222, 10.018, 13.38], [10.069, 7.6, 16.685], [7.241, 0.048, 17.088], [9.714, 6.962, 12.334], [7.039, 8.496, 18.31], [0.137, 1.233, 13.461], [3.854, -0.016, 14.221], [3.556, 7.972, 14.535], [5.519, -0.027, 18.225], [5.758, 3.16, 15.122], [8.456, 1.601, 16.821], [1.033, 6.863, 14.47], [5.646, 7.635, 14.939], [5.853, 9.331, 14.555], [9.784, 0.249, 16.891], [2.114, 2.944, 13.406], [9.275, 4.495, 13.516], [4.482, 5.398, 18.737], [3.432, 5.303, 16.791], [10.028, 5.333, 18.724], [7.3, 7.521, 15.804], [2.93, 4.736, 15.191]]}, "run_times": ["melt and quench of 2 cells with the learned potential PET-MAD, 64 runs (169 atoms): 2,205 to 4,944 s each on 4 vCPUs (AMD EPYC, Intel Xeon).", "r²SCAN relaxation, 128 runs (169 atoms): 111 to 1,099 s each on 16 vCPUs (AMD EPYC, Intel Xeon).", "HSE06 single point, 4 runs (169 atoms): 455 to 618 s each on 16 vCPUs (AMD EPYC)."]}